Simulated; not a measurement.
{"formula": "U2NpN6", "space_group": "C2/m", "property": "effective masses", "method": {"name": "r²SCAN without spin–orbit coupling or phonons, as the bare bands' conductivity masses, averaged over each edge's carriers at 300 K", "program": "The DFT code and BoltzTraP2 26.3.1", "known_error": "We have no test on magnets or on f bands, whose masses depend strongly on the functional."}, "notes": ["A carrier's mass is the harmonic mean over directions.", "The distance to the next band is the least at one k-point, among the states within 0.1 eV of the edge.", "A density-of-states mass is that of one band with both spins which would hold as many carriers.", "The moments are held in their order, which a real crystal may have lost at 300 K. Another order, even of nearly the same energy, can halve or double a heavy mass.", "In reality an actinide's 5f bands are much changed by spin–orbit coupling and by correlation, which are left out, so the figures for any edge that is made of them are only a rough guide.", "Coordinates of k are in the reciprocal axes of the conventional cell.", "The remaining notes are on the crystal's structure and ground state.", "A partly filled 5f shell has several states in r²SCAN, and a calculation can end in one that is up to 0.1 eV per atom above the lowest, with another gap and another ranking of the magnetic orders. An order of the 5f electrons can distort a crystal far more here than it really does: in our tests it strained a cubic one by 3.5%. In our tests against measurement, r²SCAN bound U₂N₃ too strongly, by 0.12 to 0.15 eV per atom, though it had UN's formation energy right.", "The ground state's moments on neptunium are the spins alone, without the orbital moments that spin–orbit coupling brings. The real moments on neptunium, and their order, may be quite different, or they may vanish.", "r²SCAN puts the filled 5f levels of neptunium too high and the empty ones too low, so the real gap may be much wider than r²SCAN's.", "The ground state's two gaps alone don't show whether spin–orbit coupling has inverted the bands.", "r²SCAN can choose the wrong magnetic order, or give one to a crystal that really has none."], "caution": "Some of these results are doubtful; see the notes after them.", "values": {"electron_mass_mₑ": 1.6, "electron_masses_by_direction_mₑ": {"along b": 0.94, "at 20° from c": 1.4, "at 20° from the normal to the bc plane": 7.9}, "electron_density_of_states_mass_mₑ": 3.1, "effective_density_of_conduction_states_at_300_K_per_cm3": 1.4e+20, "conduction_bottom_at": "zone-boundary point k = (0.5, 0.5, −0.5)", "distance_to_the_next_conduction_band_of_its_spin_eV": 0.11, "distance_to_the_conduction_bottom_of_the_other_spin_eV": 0.37, "hole_mass_mₑ": 2.2, "hole_masses_by_direction_mₑ": {"at 24° from [101]": 1.4, "at 22° from [10−1]": 3.1, "along b": 3.2}, "hole_density_of_states_mass_mₑ": 2.0, "effective_density_of_valence_states_at_300_K_per_cm3": 7e+19, "valence_top_at": "near k = (0.69, 0, 0.24)", "distance_to_the_next_valence_band_of_its_spin_eV": 0.72, "distance_to_the_valence_top_of_the_other_spin_eV": 0.57}, "structure": {"cell": {"a": 12.169, "b": 3.73, "c": 5.275, "beta": 113.74}, "sites": [["U", "4i", 0.3341, 0, 0.3379], ["Np", "2a", 0, 0, 0], ["N", "4i", 0.1612, 0, 0.9378], ["N", "4i", 0.1728, 0, 0.4506], ["N", "4i", 0.4922, 0, 0.7422]], "relaxed_in": "r²SCAN", "starting_structure": "a calculated one from the Alexandria database"}, "ground_state": {"method": "r²SCAN", "program": "dft", "energy_above_hull_meV_per_atom": 59, "magnetic_order": "ferromagnetic"}, "notes_on_the_results": {"notes": ["Spin–orbit coupling, which is left out, takes much of r²SCAN's gap, so the real masses may be far from these, and even several times lighter.", "HSE06 puts the conduction bottom near k = (1, 0.44, −0.5), so the electrons' masses may differ from these.", "HSE06 puts the valence top near k = (0.91, 0.15, 0.03), so the holes' masses may differ from these.", "The gap of these bands, 0.15 eV, is well under HSE06's, 1.02, so their edges may be other states than the real ones, or have other shapes.", "The remaining notes are on the crystal's structure and ground state.", "The crystal's relaxation began in space group Immm with 9 atoms in the primitive cell, and didn't keep that symmetry."]}, "run_times": {"this_property": ["r²SCAN single point with band energies, 6 runs (9 atoms, 360 k-points, spin-polarised): from 19 s (bands at 1 k-point) to 68 s (bands at 288 k-points) on 16 vCPUs, summing to 4.7 min.", "BoltzTraP2, band interpolation and Boltzmann transport (9 atoms, 5 bands, 655 irreducible k-points): 9 s on 4 vCPUs (AMD EPYC).", "Together these used 75 vCPU-minutes."]}}